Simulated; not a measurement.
{"formula": "La4IrO7", "space_group": "C2/m", "property": "surface energy and work function", "of": {"face": "(3 0 -2)", "termination": "2 O (out of La2IrO7), with La at 0.26 Å, La2IrO5 (out of La2IrO7) at 2.10 Å and La at 2.38 Å beneath it as cut"}, "method": {"name": "r²SCAN on a slab", "program": "dft", "known_error": "In our r²SCAN tests on four faces of Fe and Ni, work functions were 0.25 to 1.0 eV too low, and Fe's mean surface energy matched measurement; other magnets' are untested."}, "notes": ["The slab was started in the crystal's magnetic order, and no other was tried at the face.", "The surface stress is rough: in our test on one face of a metal, it went from 0.8 to 1.9 N/m with the mesh and the thickness.", "The cut isn't flat, but goes round some atoms.", "The cut breaks 20.5 La–O (2.44 to 3.01 Å) bonds per nm², for the two new faces together.", "The slab is bare and stoichiometric. A learned potential (PET-OMat) chose its cut and starting positions, from which r²SCAN relaxed it, with its middle held. A reconstruction may have been missed, and no other thickness was tried.", "The values leave out spin–orbit coupling.", "The remaining notes are on the crystal's structure and ground state.", "Without a U, r²SCAN can turn an insulating oxide or halide with moments into a metal.", "r²SCAN can give a metal moments that are too large, or that the real one lacks, and can choose the wrong order."], "caution": "The crystal's structure or ground state is in some doubt; see the notes after the results.", "structure": {"cell": {"a": 13.613, "b": 3.939, "c": 9.494, "beta": 132.93}, "sites": [["La", "4i", 0.2488, 0, 0.8387], ["La", "4i", 0.4156, 0, 0.6133], ["Ir", "2a", 0, 0, 0], ["O", "2b", 0, 0.5, 0], ["O", "4i", 0.0911, 0, 0.895], ["O", "4i", 0.2044, 0, 0.5563], ["O", "4i", 0.3736, 0, 0.3107]], "relaxed_in": "r²SCAN", "starting_structure": "a calculated one from the Alexandria database", "slab": {"atoms": 60, "thickness_A": 10.6, "surface_cell": {"a": 3.94, "b": 22.27, "gamma": 90.0}}}, "values": {"surface_energy_J_per_m2": 1.07, "work_function_eV": 3.12, "tensile_surface_stress_averaged_over_directions_N_per_m": 0.9, "outer_atoms_move_out_from_slab_middle_A": {"O": {"least": -0.24, "greatest": -0.13}}}, "ground_state": {"method": "r²SCAN", "program": "dft", "energy_above_hull_meV_per_atom": 60, "magnetic_order": "ferromagnetic", "kind_of_order_is_decided_in_this_method": false}, "notes_on_the_results": {"notes": ["Another cut of this face gives 0.99 J/m², as the mean of its two sides.", "The remaining notes are on the crystal's structure and ground state.", "The magnetic order is undecided, since the lowest states are too close to rank with confidence.", "The ground state's Fermi level lies about 0.6 eV below a gap of about 1.1 eV, with 1 hole between them for every 12 atoms.", "Spin–orbit coupling takes the ground state's largest spin moment from 0.27 to 0.12 μB."]}, "run_times": {"this_property": ["The learned potential PET-OMat, first guess at the structure, which DFT may not use (12 atoms): 11 s on 4 vCPUs (AMD EPYC).", "The learned potential PET-OMat, screening and relaxations of candidate slabs, 3 runs (at most 96 atoms): from 55 s (1 face) to 12 min (16 faces) on 16 vCPUs (AMD EPYC), summing to 14 min.", "r²SCAN relaxation in a fixed cell, 4 runs (spin-polarised, cell with vacuum): from 87 s (24 atoms, 50 k-points, 6 steps) to 9.3 min (60 atoms, 20 k-points, 9 steps) on 16 vCPUs (AMD EPYC), summing to 22 min.", "r²SCAN single point, 7 runs (spin-polarised): from 1.8 min (24 atoms, 112 k-points, cell with vacuum) to 10 min (60 atoms, 42 k-points, cell with vacuum) on 16 vCPUs, summing to 33 min.", "r²SCAN single point with band energies (72 atoms, 36 k-points, bands at 14 k-points, spin-polarised, cell with vacuum): 4.3 min on 16 vCPUs (AMD EPYC).", "Together these used 19 vCPU-hours.", "These runs were for 4 cuts of its faces together."]}}